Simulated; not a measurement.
{"material": "amorphous SiO₂/largely crystalline HfO₂ with an oxide layer of 75% Zr and 25% P", "family": "dipole layers between amorphous silica and largely crystalline hafnia", "design": {"dopant": "P", "codopant": "Zr", "share": 75}, "added_cations_1e14_per_cm2": {"P": 1.81, "Zr": 5.44}, "method": "Learned potentials made this structure. NEP89 quenched the two films, and PET-MAD relaxed them, and then, with every mass set to 25 u, melted the middle of the stack at 5000 K, held it at 3200 K for 4.5 ps, cooled it to 1400 K in 9 ps and then to 100 K, and relaxed it. r²SCAN at 500 eV (PAW, Γ point, dipole correction) then relaxed it for up to 12 steps, towards 0.12 eV/Å. Atoms tagged 0 stayed where the potentials put them, and those tagged 2 moved as one body. The undoped stacks' and crystalline oxides' values were calculated beforehand in the DFT code, with the same PAW files. A threshold shift is the vacuum step of a blank, which is the same stack with a layer of HfO₂, less this stack's. In trials with P alone, no chain of bonds joined the silica to the hafnia in 3 of 16 cells. The shift of such a cell is that of two separate faces with the oxide between them, and not of a bonded gate stack.", "check_against_measurements": "This method missed its check: for six elements, differences between mean shifts were 0.32 V off, where 0.25 was allowed and predicting no change gives 0.44. That supports a large change's direction, and not its size. The other quantities are unchecked. No measured shift was compared for P. No measured shift was compared for Zr.", "limits": "There is no silicon channel, gate metal or fixed charge, and the layer was put at the interface by hand. The potentials have no explicit long-range electrostatics. PET-MAD's energies favour large dipoles more than r²SCAN's do, so it probably exaggerates differences between layers. The slab's free faces can set its gap. The melt's height is fixed by an assumed volume for each oxide, which the added thickness mostly repeats.", "note": "This is one small glass. Its step scatters from glass to glass by 0.6 to 1.2 V, depending on the layer, so only the mean of many is a prediction. A state's shares are as the DFT code divides it among the atoms, and another division would give other shares.", "zero_of_the_shifts": "The blank only adds HfO₂ to HfO₂, which should shift nothing, yet its vacuum step lies 0.26 ± 0.05 V from that of the stack with no layer, for an unknown cause. So the zero of these shifts is unsure by about that much, and those from the blank were mostly more negative than the measured ones. This layer's mean shift is negative from the blank and positive from the stack with no layer, so the calculation doesn't show which way it moves a threshold.", "threshold_shift_of_all_cells_V": {"mean": -0.114, "standard_error": 0.075, "cells": 125, "mean_from_the_stack_with_no_layer": 0.138}, "r2SCAN": {"vacuum_step_hafnia_less_silica_eV": -1.944, "slab_gap_eV": 4.274, "highest_filled_state_shares": {"O": 0.96, "Si": 0.04, "Hf": 0.0, "Zr": 0.0, "P": 0.0}, "lowest_empty_state_shares": {"O": 0.33, "Si": 0.01, "Hf": 0.04, "Zr": 0.62, "P": 0.01}, "threshold_shift_V": 0.36, "largest_force_left_eV_per_angstrom": 0.113, "dopants": {"P": {"effective_coordination_number": 3.96, "oxygen_bond_angstrom": 1.538, "share_of_its_oxygens_on_Si": 0.0, "share_of_its_oxygens_on_Hf": 0.38}, "Zr": {"effective_coordination_number": 4.76, "oxygen_bond_angstrom": 2.042, "share_of_its_oxygens_on_Si": 0.35, "share_of_its_oxygens_on_Hf": 0.3}}, "Si_O_Si_bridges": 44, "oxygens_on_one_Si": 8, "O_O_bonds": 0}, "structure_from_the_learned_potentials": {"cell_angstrom": [10.5, 10.5, 30.0], "elements": "O O Si O O O O Si O O O Si O O O Si O Si Si O O O O O O O Si O Si Si O O O Si O O Si O Si O Si O O O O Si O O Si O Si O O O O Si O O Si O O Si Si O O Si Si O Si Si O O O Hf O Hf O Hf Hf Hf Hf Hf O O O O O Hf O O O O O O O Hf O Hf O Hf O Hf O O Hf O Hf O Hf O O O Hf O O O O Hf O O O O O Hf O Hf Hf O O O Hf O Hf O O O O Hf O Hf O O O O Zr O O O O O Zr O Zr O Zr O O O O O O Zr Zr O P O P O O", "tags": "0111011001111001111101001101100101010000011001100000110001111011000011011112221212222212111212112221222111221211112221221212112112111111222221211111111111111111111111111", "positions_angstrom": [[8.967, 6.445, 8.523], [1.927, 9.677, 12.675], [1.05, 3.242, 12.247], [4.792, 7.002, 9.891], [9.405, 0.626, 8.409], [8.273, 6.11, 12.905], [8.95, 5.05, 10.555], [9.169, 3.607, 6.654], [5.308, 5.463, 5.695], [7.213, 3.516, 12.721], [7.576, 9.698, 12.985], [6.906, 10.074, 11.55], [3.678, 7.799, 12.148], [7.286, 8.563, 8.287], [1.901, 3.538, 7.936], [1.696, 0.462, 11.742], [8.19, 10.449, 10.602], [2.039, 4.34, 9.359], [9.621, 10.317, 9.812], [3.242, 9.266, 10.068], [4.008, 9.13, 7.776], [3.616, 4.725, 9.488], [6.119, 5.39, 8.128], [0.86, 5.498, 9.196], [5.924, 0.867, 11.67], [9.14, 3.903, 14.57], [3.455, 10.267, 8.771], [9.945, 3.489, 12.21], [3.014, 8.671, 13.358], [6.698, 5.622, 6.576], [3.082, 10.198, 5.614], [0.515, 0.214, 10.595], [2.336, 0.606, 7.947], [7.949, 0.326, 14.122], [7.866, 4.524, 6.229], [1.137, 1.674, 12.637], [9.377, 0.523, 6.782], [7.292, 7.122, 6.22], [1.704, 3.716, 6.333], [3.676, 7.601, 5.48], [1.979, 0.696, 6.352], [3.155, 1.091, 11.312], [5.805, 9.0, 11.039], [3.804, 6.419, 7.66], [4.608, 0.813, 9.294], [5.794, 4.001, 12.11], [8.543, 1.552, 13.271], [8.884, 2.026, 6.33], [8.414, 7.812, 9.197], [9.402, 3.874, 8.239], [4.685, 5.792, 8.851], [0.396, 0.261, 6.205], [1.655, 3.57, 10.756], [4.825, 4.245, 13.404], [2.661, 4.949, 5.77], [9.754, 5.168, 9.144], [0.123, 4.007, 5.972], [1.71, 4.018, 13.526], [8.703, 3.132, 13.176], [6.32, 5.309, 11.282], [7.81, 7.39, 10.634], [7.172, 8.71, 6.653], [7.842, 5.942, 11.364], [5.002, 3.035, 11.056], [8.358, 9.813, 6.284], [4.127, 9.036, 6.159], [3.829, 6.07, 6.077], [2.122, 2.226, 5.776], [4.381, 8.274, 10.768], [4.666, 1.451, 10.823], [5.762, 9.239, 5.987], [9.722, 8.748, 9.412], [0.37, 6.904, 20.618], [7.313, 3.064, 19.358], [4.001, 0.47, 16.433], [3.842, 9.384, 22.985], [0.34, 5.503, 24.465], [2.089, 1.548, 24.088], [3.7, 8.396, 18.902], [7.337, 4.14, 22.995], [5.59, 5.733, 20.41], [2.09, 6.8, 24.093], [9.08, 5.55, 22.514], [7.342, 7.948, 24.52], [9.077, 0.3, 22.502], [0.339, 7.946, 24.516], [3.752, 1.679, 20.507], [0.339, 4.137, 22.99], [7.396, 9.668, 20.717], [2.068, 9.584, 18.974], [7.352, 1.659, 20.793], [5.592, 8.27, 22.704], [0.005, 5.938, 15.649], [2.088, 5.549, 22.51], [9.212, 9.728, 18.772], [0.343, 8.331, 19.165], [7.337, 2.695, 24.518], [7.339, 9.386, 22.985], [9.086, 3.024, 22.702], [9.056, 5.846, 20.376], [9.088, 8.27, 22.701], [0.338, 9.385, 22.987], [7.334, 0.253, 24.46], [0.295, 3.129, 17.023], [7.362, 8.459, 19.015], [0.299, 9.66, 20.854], [9.085, 1.549, 24.088], [5.588, 3.023, 22.704], [2.127, 0.445, 20.44], [5.591, 5.552, 22.512], [8.96, 4.45, 18.931], [5.902, 6.939, 18.077], [0.126, 3.236, 18.962], [0.506, 1.647, 20.222], [3.841, 0.25, 24.458], [2.091, 3.02, 22.699], [0.34, 2.693, 24.511], [9.116, 0.555, 20.349], [5.586, 0.3, 22.5], [3.84, 7.945, 24.516], [7.195, 6.935, 20.465], [2.09, 8.27, 22.701], [5.911, 7.538, 15.562], [5.591, 6.799, 24.098], [3.814, 9.646, 20.874], [3.972, 3.152, 19.127], [5.587, 1.546, 24.088], [9.074, 7.25, 18.824], [3.862, 4.4, 20.854], [0.331, 0.253, 24.458], [5.566, 0.455, 20.386], [8.931, 1.94, 18.834], [2.058, 5.67, 20.317], [5.689, 1.848, 18.905], [5.452, 9.444, 18.986], [0.292, 4.423, 20.795], [7.336, 5.503, 24.476], [9.088, 6.8, 24.097], [3.836, 2.692, 24.518], [3.84, 4.137, 22.992], [2.086, 0.298, 22.505], [2.116, 4.153, 18.978], [3.839, 5.502, 24.467], [3.912, 6.869, 20.226], [1.884, 7.208, 16.285], [5.646, 4.362, 18.954], [4.338, 2.971, 16.861], [7.334, 4.412, 20.909], [7.228, 9.189, 17.121], [4.909, 5.413, 16.269], [3.817, 4.146, 15.106], [1.932, 6.965, 18.603], [8.647, 6.114, 14.847], [9.188, 0.184, 15.171], [5.332, 9.534, 15.739], [4.234, 9.416, 14.118], [3.601, 8.232, 16.9], [6.585, 0.401, 15.0], [2.348, 5.181, 15.907], [7.364, 5.708, 16.408], [8.817, 7.991, 15.141], [9.145, 9.311, 16.51], [0.616, 4.043, 15.371], [2.524, 2.353, 15.485], [3.312, 1.779, 16.694], [0.46, 8.481, 17.032], [6.011, 6.417, 16.599], [2.214, 7.759, 14.432], [2.628, 1.73, 18.071]]}, "structure_after_r2SCAN": {"cell_angstrom": [10.5, 10.5, 30.0], "elements": "O O Si O O O O Si O O O Si O O O Si O Si Si O O O O O O O Si O Si Si O O O Si O O Si O Si O Si O O O O Si O O Si O Si O O O O Si O O Si O O Si Si O O Si Si O Si Si O O O Hf O Hf O Hf Hf Hf Hf Hf O O O O O Hf O O O O O O O Hf O Hf O Hf O Hf O O Hf O Hf O Hf O O O Hf O O O O Hf O O O O O Hf O Hf Hf O O O Hf O Hf O O O O Hf O Hf O O O O Zr O O O O O Zr O Zr O Zr O O O O O O Zr Zr O P O P O O", "tags": "0111011001111001111101001101100101010000011001100000110001111011000011011112221212222212111212112221222111221211112221221212112112111111222221211111111111111111111111111", "positions_angstrom": [[8.967, 6.445, 8.523], [1.875, 9.61, 12.64], [1.007, 3.173, 12.184], [4.815, 7.022, 9.851], [9.405, 0.626, 8.409], [8.18, 6.045, 12.866], [8.951, 5.046, 10.554], [9.169, 3.607, 6.654], [5.308, 5.463, 5.695], [7.166, 3.488, 12.611], [7.494, 9.636, 12.966], [6.867, 10.052, 11.526], [3.602, 7.704, 12.066], [7.286, 8.563, 8.287], [1.901, 3.538, 7.936], [1.677, 0.417, 11.727], [8.165, 10.424, 10.595], [2.033, 4.338, 9.351], [9.602, 10.312, 9.807], [3.208, 9.261, 10.054], [4.008, 9.13, 7.776], [3.601, 4.748, 9.507], [6.119, 5.39, 8.128], [0.86, 5.498, 9.196], [5.91, 0.863, 11.668], [9.064, 3.816, 14.472], [3.455, 10.267, 8.771], [9.894, 3.354, 12.122], [2.935, 8.554, 13.283], [6.698, 5.622, 6.576], [3.082, 10.198, 5.614], [0.493, 0.212, 10.584], [2.336, 0.606, 7.947], [7.82, 0.273, 14.097], [7.866, 4.524, 6.229], [1.128, 1.624, 12.637], [9.377, 0.523, 6.782], [7.292, 7.122, 6.22], [1.704, 3.716, 6.333], [3.676, 7.601, 5.48], [1.979, 0.696, 6.352], [3.149, 1.044, 11.333], [5.746, 9.001, 11.029], [3.804, 6.419, 7.66], [4.608, 0.813, 9.294], [5.748, 3.989, 12.026], [8.41, 1.489, 13.234], [8.884, 2.026, 6.33], [8.414, 7.812, 9.197], [9.402, 3.874, 8.239], [4.685, 5.792, 8.851], [0.396, 0.261, 6.205], [1.632, 3.516, 10.714], [4.779, 4.233, 13.319], [2.661, 4.949, 5.77], [9.754, 5.168, 9.144], [0.123, 4.007, 5.972], [1.654, 3.977, 13.456], [8.63, 3.053, 13.08], [6.28, 5.283, 11.183], [7.79, 7.388, 10.625], [7.172, 8.71, 6.653], [7.798, 5.921, 11.313], [4.954, 3.012, 10.998], [8.358, 9.813, 6.284], [4.127, 9.036, 6.159], [3.829, 6.07, 6.077], [2.122, 2.226, 5.776], [4.344, 8.256, 10.735], [4.646, 1.426, 10.819], [5.762, 9.239, 5.987], [9.719, 8.743, 9.418], [0.207, 6.705, 20.484], [7.143, 2.869, 19.203], [3.797, 0.315, 16.267], [3.666, 9.193, 22.841], [0.165, 5.311, 24.321], [1.913, 1.356, 23.944], [3.53, 8.22, 18.795], [7.162, 3.949, 22.851], [5.428, 5.536, 20.265], [1.915, 6.608, 23.949], [8.904, 5.359, 22.369], [7.166, 7.756, 24.376], [8.902, 0.108, 22.358], [0.164, 7.754, 24.372], [3.577, 1.491, 20.356], [0.164, 3.945, 22.846], [7.221, 9.477, 20.581], [1.901, 9.408, 18.846], [7.176, 1.47, 20.642], [5.417, 8.078, 22.56], [-0.1, 5.81, 15.592], [1.913, 5.358, 22.366], [9.05, 9.54, 18.651], [0.183, 8.142, 19.04], [7.162, 2.504, 24.374], [7.164, 9.194, 22.841], [8.911, 2.832, 22.557], [8.884, 5.656, 20.236], [8.913, 8.078, 22.557], [0.163, 9.194, 22.842], [7.159, 0.062, 24.315], [0.134, 2.966, 16.907], [7.197, 8.268, 18.883], [0.128, 9.468, 20.72], [8.91, 1.358, 23.943], [5.412, 2.832, 22.56], [1.956, 0.264, 20.304], [5.416, 5.36, 22.367], [8.792, 4.266, 18.794], [5.761, 6.76, 17.957], [-0.047, 3.048, 18.839], [0.334, 1.454, 20.09], [3.666, 0.059, 24.314], [1.916, 2.829, 22.554], [0.164, 2.502, 24.366], [8.95, 0.368, 20.211], [5.411, 0.109, 22.356], [3.665, 7.753, 24.371], [7.024, 6.745, 20.336], [1.914, 8.079, 22.557], [5.768, 7.387, 15.456], [5.416, 6.608, 23.954], [3.645, 9.455, 20.73], [3.8, 2.969, 18.975], [5.412, 1.354, 23.944], [8.91, 7.065, 18.703], [3.698, 4.203, 20.708], [0.156, 0.061, 24.314], [5.393, 0.273, 20.238], [8.769, 1.748, 18.7], [1.899, 5.486, 20.179], [5.514, 1.653, 18.759], [5.287, 9.276, 18.836], [0.118, 4.228, 20.66], [7.161, 5.312, 24.331], [8.913, 6.609, 23.953], [3.661, 2.501, 24.373], [3.664, 3.945, 22.848], [1.911, 0.106, 22.361], [1.943, 3.976, 18.849], [3.664, 5.311, 24.323], [3.755, 6.677, 20.105], [1.759, 7.063, 16.168], [5.475, 4.172, 18.805], [4.173, 2.803, 16.715], [7.159, 4.213, 20.761], [7.092, 9.029, 17.001], [4.754, 5.255, 16.156], [3.675, 4.019, 14.951], [1.789, 6.797, 18.488], [8.543, 6.004, 14.792], [9.06, 0.124, 15.14], [5.226, 9.406, 15.682], [4.167, 9.265, 14.05], [3.467, 8.083, 16.801], [6.449, 0.333, 14.968], [2.234, 5.039, 15.834], [7.21, 5.54, 16.286], [8.694, 7.886, 15.049], [9.027, 9.195, 16.415], [0.514, 3.912, 15.288], [2.337, 2.228, 15.352], [3.133, 1.629, 16.543], [0.321, 8.322, 16.926], [5.858, 6.252, 16.472], [2.112, 7.619, 14.321], [2.45, 1.569, 17.92]]}, "run_times": ["melt and quench of 2 cells with the learned potential PET-MAD, 64 runs (169 atoms): 2,249 to 5,240 s each on 4 vCPUs (AMD EPYC, Intel Xeon).", "r²SCAN relaxation, 126 runs (169 atoms): 118 to 813 s each on 16 vCPUs (AMD EPYC, Intel Xeon).", "HSE06 single point, 3 runs (169 atoms): 500 to 731 s each on 16 vCPUs (AMD EPYC)."]}